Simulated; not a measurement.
{"formula": "Am2O2Se", "space_group": "P-3m1", "property": "band gap", "method": {"name": "HSE06, without phonons or spin–orbit coupling", "program": "our DFT code", "known_error": "We have no test on such magnets, and in our tests on four magnetic dioxides of actinides HSE06 missed the measured gap by 0.3 eV on average."}, "notes": ["The least direct gap is taken within one spin.", "With americium this gap may depend on the code: in our one test, of its diiodide, VASP's was 0.4 eV narrower than our DFT code's.", "HSE06 with spin–orbit coupling isn't set up here for magnets.", "Spin–orbit coupling, which is left out, splits a partly filled f shell, and may change this gap markedly.", "The remaining notes are on the crystal's structure and ground state.", "Nearly all the compounds of Am from which the hull is built are copies of like elements' compounds, so a missing competing phase is likelier than usual.", "A partly filled 5f shell has several states in r²SCAN, and a calculation can end in one that is up to 0.1 eV per atom above the lowest, with another gap and another ranking of the magnetic orders. In our tests against measurement, r²SCAN bound trivalent americium too weakly, by about 0.8 eV for each Am atom, and tetravalent by 0.4. So it can make americium divalent where it really isn't.", "The ground state's moments on americium are the spins alone, without the orbital moments that spin–orbit coupling brings. In trivalent americium, the usual kind, the orbital moment cancels the spin, so americium may really have no moment.", "r²SCAN can give a metal moments that are too large, or that the real one lacks, and can choose the wrong order."], "caution": "The crystal's structure or ground state is in some doubt; see the notes after the results.", "structure": {"cell": {"a": 3.947, "c": 6.961}, "sites": [["Am", "2d", "1/3", "2/3", 0.2878], ["O", "2d", "1/3", "2/3", 0.623], ["Se", "1a", 0, 0, 0]], "relaxed_in": "r²SCAN", "starting_structure": "a guess, made by putting other elements into another crystal's structure, with its cell estimated from like compounds, by learned potentials and a fit to DFT's volumes"}, "values": {"band_gap_eV": 1.1, "gap_type": "indirect", "valence_top_at": "A", "conduction_bottom_at": "Γ", "least_direct_gap_eV": 1.24, "least_direct_gap_at": "Γ", "band_gap_with_spin_orbit_eV": null}, "ground_state": {"method": "r²SCAN", "program": "our DFT code", "energy_above_hull_meV_per_atom": 0, "band_gap_eV": 0.0, "band_gap_with_spin_orbit_eV": 0.0, "magnetic_order": "ferromagnetic"}, "notes_on_the_results": {"notes": ["Both edges belong to the majority spin.", "The structure was relaxed as a metal's, since r²SCAN leaves it no gap.", "The remaining notes are on the crystal's structure and ground state.", "One compound that might be among its lowest competing phases, Am₁₀OSe₁₄ (structure by analogy, space group I4_1/acd, with 100 atoms in its primitive cell), went uncalculated, so the energy above the hull may be too low.", "r²SCAN puts the filled 5f levels of americium too high and the empty ones too low, which can close a gap, and then makes its magnetic order unreliable. Such salts are usually insulators, so the real crystal may well have a gap.", "Spin–orbit coupling takes the ground state's density of states at the Fermi level from 0.56 to 1.09 per eV per atom. So large a change may come from a sharp peak, and is then unreliable."]}, "run_times": {"this_property": ["Our DFT code, HSE06 single point with band energies, 2 runs (5 atoms, 196 k-points, bands at 9 k-points, spin-polarised): 2.8 to 3.5 min each on 16 vCPUs (Intel Xeon).", "Our DFT code, PBEsol+U single point, 2 runs (5 atoms, 36 k-points, spin-polarised): 6 to 8 s each on 4 vCPUs (Intel Xeon).", "Our DFT code, PBEsol+U search for the lowest filling of the orbitals (5 atoms, 36 k-points, spin-polarised, light settings): 11 s on 4 vCPUs (Intel Xeon).", "Together these used 1.7 vCPU-hours."]}}